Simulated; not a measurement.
{"formula": "AgInSe2", "space_group": "R-3m", "property": "plasma frequency and Fermi velocity", "method": {"name": "r²SCAN", "program": "The DFT code and BoltzTraP2 26.3.1", "known_error": "In our tests on 28 metals, its plasma frequencies missed the measured ones by 13% in the median and were mostly too high, most of all in the magnets Fe and FeSn, at 1.7 and 2.6 times the measured."}, "notes": ["BoltzTraP2 interpolated the bands from 266 irreducible k-points. The sums over the Fermi surface are at 300 K, without spin–orbit coupling. The plasma frequency is Drude's, unscreened. All electrons are taken to have one mean free path λ, which isn't calculated. Correlations that make electrons heavier are left out.", "The remaining notes are on the crystal's structure and ground state.", "A real form can lie above another if it is made at high pressure or temperature. DFT can also misrank two forms, as r²SCAN puts rutile above anatase, and hcp Co above bcc.", "r²SCAN puts Cu's and Ag's filled d levels too high, so such a compound's gap is typically 0.6 to 1.1 eV too narrow, and can close."], "caution": "Some of these results are doubtful; see the notes after them.", "values": {"plasma_frequency_eV": 1.21, "rms_fermi_velocity_1e5_m_per_s": 2.88, "resistivity_times_mean_free_path_1e-16_ohm_m2": 109, "lowest_plasma_frequency_eV": 1.14, "highest_plasma_frequency_eV": 1.33, "resistivity_times_mean_free_path_along_best_axis_1e-16_ohm_m2": 89.5, "resistivity_times_mean_free_path_along_worst_axis_1e-16_ohm_m2": 122}, "structure": {"cell": {"a": 3.964, "c": 19.891}, "sites": [["Ag", "3a", 0, 0, 0], ["In", "3b", 0, 0, 0.5], ["Se", "6c", 0, 0, 0.2464]], "relaxed_in": "r²SCAN", "starting_structure": "a calculated one from the Materials Project"}, "ground_state": {"method": "r²SCAN", "program": "dft", "energy_above_hull_meV_per_atom": 66, "magnetic_order": "none"}, "notes_on_the_results": {"notes": ["The plasma frequency is 1.14 eV in the ab plane and 1.33 along c, with a root mean square of 1.21.", "The resistivity times λ is 122 × 10⁻¹⁶ Ω m² in the ab plane and 89.5 along c, with a harmonic mean of 109.", "In this method it has few carriers, whose number rests on a slight overlap of the bands, so these figures are only rough.", "The remaining notes are on the crystal's structure and ground state.", "The crystal lies 66 meV per atom above another structure of this formula, a measured one (COD 1509409) in space group I-42d."]}, "run_times": {"this_property": ["r²SCAN single point with band energies, 3 runs (4 atoms, 500 k-points): from 8 s (bands at 98 k-points) to 27 s (bands at 266 k-points) on 4 vCPUs (Intel Xeon), summing to 58 s.", "BoltzTraP2, band interpolation and Boltzmann transport, 2 runs (4 atoms, 3 bands): 5 s (98 irreducible k-points) and 6 s (266 irreducible k-points) on 4 vCPUs (AMD EPYC).", "Together these used 4.6 vCPU-minutes."]}}